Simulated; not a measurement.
{"formula": "Gd4O4(BO3)Cl", "space_group": "P2_1/c", "property": "effective masses", "method": {"name": "r²SCAN without spin–orbit coupling or phonons, as the bare bands' conductivity masses, averaged over each edge's carriers at 300 K", "program": "The DFT code and BoltzTraP2 26.3.1"}, "notes": ["A carrier's mass is the harmonic mean over directions.", "The distance to the next band is the least at one k-point, among the states within 0.1 eV of the edge.", "Spin–orbit coupling on its heavy atoms can change the masses markedly.", "The moments are held in their order, which a real crystal may have lost at 300 K. Another order, even of nearly the same energy, can halve or double a heavy mass.", "Values are capped at 50 mₑ. A heavier mass is only rough, and the interpolation's noise can make it far too light.", "Coordinates of k are in the reciprocal axes of the conventional cell.", "The remaining notes are on the crystal's structure and ground state.", "The gap in r²SCAN is typically 20 to 30% too narrow, by our tests.", "r²SCAN can choose the wrong magnetic order, or give one to a crystal that really has none."], "caution": "Some of these results are doubtful; see the notes after them.", "structure": {"cell": {"a": 8.747, "b": 8.135, "c": 12.479, "beta": 121.14}, "sites": [["Gd", "4e", 0.0745, 0.1376, 0.4212], ["Gd", "4e", 0.0807, 0.6176, 0.4122], ["Gd", "4e", 0.3002, 0.1262, 0.7811], ["Gd", "4e", 0.3187, 0.6143, 0.7807], ["B", "4e", 0.3679, 0.1302, 0.0867], ["O", "4e", 0.0403, 0.1224, 0.5969], ["O", "4e", 0.0694, 0.6225, 0.5922], ["O", "4e", 0.1769, 0.1169, 0.2811], ["O", "4e", 0.1924, 0.6369, 0.2757], ["O", "4e", 0.2785, 0.1144, 0.9585], ["O", "4e", 0.3847, 0.2155, 0.6359], ["O", "4e", 0.4283, 0.5059, 0.6615], ["Cl", "4e", 0.3836, 0.6441, 0.0348]], "relaxed_in": "r²SCAN", "starting_structure": "a calculated one from the Materials Project"}, "values": {"electron_mass_mₑ": 15, "electron_masses_by_direction_mₑ": {"along b": 5.5, "at 4° from a": "over 50", "at 4° from the normal to the ab plane": "over 50"}, "electron_density_of_states_mass_mₑ": 11, "effective_density_of_conduction_states_at_300_K_per_cm3": 9.2e+20, "conduction_bottom_at": "Γ", "distance_to_the_next_conduction_band_of_its_spin_eV": 0.0, "hole_mass_mₑ": 6.2, "hole_masses_by_direction_mₑ": {"along b": 2.6, "at 10° from the normal to the ab plane": 12, "at 10° from a": "over 50"}, "hole_density_of_states_mass_mₑ": 7.5, "effective_density_of_valence_states_at_300_K_per_cm3": 5.1e+20, "valence_top_at": "zone-boundary point k = (0.5, 0, 0)", "distance_to_the_next_valence_band_of_its_spin_eV": 0.0}, "ground_state": {"method": "r²SCAN", "program": "dft", "energy_above_hull_meV_per_atom": 0, "magnetic_order": "antiferromagnetic"}, "notes_on_the_results": {"notes": ["The conduction band comes within 0.02 eV of its bottom at the zone-boundary point k = (0, 0, 0.5) too.", "Electrons, whose edge lies at Γ: 5.53 mₑ along b, 120 at 4° from a and 220 at 4° from the normal to the ab plane, with a harmonic mean of 15.5. Their band comes within 0.02 eV of that edge at the zone-boundary point k = (0, 0, 0.5), where the gap counts as direct. Their density-of-states mass, with all bands and valleys, is 11.0 mₑ. At the edge's own wavevector, the next band of its spin lies 0.10 eV higher. Among the states within 0.1 eV of the edge, that vertical distance falls to zero.", "The valence band comes within 0.02 eV of its top at the zone-boundary point k = (0, 0, 0.5) too.", "Holes, whose edge lies at the zone-boundary point k = (0.5, 0, 0): 2.56 mₑ along b, 12.1 at 10° from the normal to the ab plane and 90 at 10° from a, with a harmonic mean of 6.20. Their band comes within 0.02 eV of that edge at the zone-boundary point k = (0, 0, 0.5), where the gap counts as direct. Their density-of-states mass, with all bands and valleys, is 7.49 mₑ. At the edge's own wavevector, the next band of its spin lies 0.11 eV lower. Among the states within 0.1 eV of the edge, that vertical distance falls to zero.", "HSE06 puts the conduction bottom at zone-boundary point k = (0.5, 0, −0.5), so the electrons' masses may differ from these.", "HSE06 puts the valence top at Γ, so the holes' masses may differ from these.", "The conduction bottom may be gadolinium's empty 4f level, as it chiefly was in 13 of the 29 crystals with Gd and a gap over 4 eV whose edges we analysed. The electrons' masses then depend strongly on where that level falls, and in one repeat a second code's was nearly three times as heavy."], "on_the_method": {"known_error": "We have no test on magnets or on bands as narrow as its electrons' and holes', whose masses depend strongly on the functional, and whose real carriers often hop as small polarons."}}, "run_times": {"this_property": ["r²SCAN single point with band energies, 11 runs (52 atoms, 60 k-points, spin-polarised): from 95 s (bands at 2 k-points) to 6.9 min (bands at 108 k-points) on 16 vCPUs (AMD EPYC), summing to 57 min.", "BoltzTraP2, band interpolation and Boltzmann transport (52 atoms, 92 bands, 253 irreducible k-points): 13 s on 4 vCPUs (AMD EPYC).", "Together these used 15 vCPU-hours."]}}